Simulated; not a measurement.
{"formula": "C20H13BrO5", "space_group": "P-1", "property": "spin–orbit splittings at the band edges", "method": {"name": "r²SCAN with spin–orbit coupling", "program": "dft", "known_error": "In our tests on 11 semiconductors with no atom heavier than tellurium, r²SCAN's split-off energies were typically 5% under the measured ones (in Carrier and Wei, arXiv:cond-mat/0403409), while its gaps are usually too narrow, and its spin splittings have had only one test against measurement (Sakano et al., arXiv:1205.3005)."}, "notes": ["The bands, and so the gap, were made self-consistent with spin–orbit coupling, with no atom moved.", "The crystal has an inversion, which with time reversal keeps every level twofold, so no band's spins are split.", "Coordinates of k are in the reciprocal axes of the conventional cell."], "caution": "The crystal's structure or ground state is in some doubt; see the notes after the results.", "values": {"r²SCAN_gap_without_the_coupling_eV": 1.23, "r²SCAN_gap_with_the_coupling_eV": 1.23, "valence_top_at": "zone-boundary point k = (0, 0.5, 0.5)", "conduction_bottom_at": "zone-boundary point k = (0.5, 0.5, 0.5)", "valence_spin_splitting_meV": 0, "valence_spin_splitting_coefficient_α_eV_Å": 0, "conduction_spin_splitting_meV": 0, "conduction_spin_splitting_coefficient_α_eV_Å": 0}, "structure": {"cell": {"a": 7.477, "b": 10.013, "c": 10.597, "alpha": 76.6, "beta": 81.07, "gamma": 83.89}, "sites": [["C", "2i", 0.0075, 0.1923, 0.1708], ["C", "2i", 0.0148, 0.6647, 0.8672], ["C", "2i", 0.0557, 0.8992, 0.2387], ["C", "2i", 0.0591, 0.0263, 0.6689], ["C", "2i", 0.0665, 0.7461, 0.2742], ["C", "2i", 0.0733, 0.875, 0.706], ["C", "2i", 0.1153, 0.5893, 0.7824], ["C", "2i", 0.1168, 0.1154, 0.0785], ["C", "2i", 0.151, 0.9623, 0.1236], ["C", "2i", 0.1719, 0.799, 0.6205], ["C", "2i", 0.1926, 0.6567, 0.6589], ["C", "2i", 0.2424, 0.4612, 0.3931], ["C", "2i", 0.2599, 0.6816, 0.2459], ["C", "2i", 0.2776, 0.8795, 0.0455], ["C", "2i", 0.3308, 0.7424, 0.1042], ["C", "2i", 0.3498, 0.9307, 0.9146], ["C", "2i", 0.4529, 0.6629, 0.0346], ["C", "2i", 0.457, 0.2919, 0.683], ["C", "2i", 0.4698, 0.8478, 0.8471], ["C", "2i", 0.4772, 0.2862, 0.0949], ["H", "2i", 0.0493, 0.3851, 0.0372], ["H", "2i", 0.1308, 0.478, 0.8106], ["H", "2i", 0.131, 0.5068, 0.4522], ["H", "2i", 0.2108, 0.3589, 0.3885], ["H", "2i", 0.2323, 0.8518, 0.5249], ["H", "2i", 0.2683, 0.5986, 0.5912], ["H", "2i", 0.311, 0.0346, 0.8668], ["H", "2i", 0.3667, 0.4529, 0.4376], ["H", "2i", 0.3823, 0.3494, 0.1488], ["H", "2i", 0.4004, 0.235, 0.779], ["H", "2i", 0.4117, 0.2515, 0.6075], ["H", "2i", 0.41, 0.4005, 0.6733], ["H", "2i", 0.4944, 0.5595, 0.0833], ["O", "2i", 0.0638, 0.3199, 0.6827], ["O", "2i", 0.1344, 0.0893, 0.5645], ["O", "2i", 0.1743, 0.1765, 0.9681], ["O", "2i", 0.2688, 0.5392, 0.2611], ["O", "2i", 0.3491, 0.7246, 0.3363], ["Br", "2i", 0.4296, 0.0821, 0.3285]], "relaxed_in": "r²SCAN+rVV10", "starting_structure": "a measured one from the Crystallography Open Database"}, "ground_state": {"method": "r²SCAN+rVV10", "program": "dft", "energy_above_hull_meV_per_atom": 295, "magnetic_order": "none"}, "notes_on_the_results": {"notes": ["Without the coupling, neither edge is a threefold level that lies clear of the other bands, so no split-off energy is given.", "The remaining notes are on the crystal's structure and ground state.", "Its volume ends 7% smaller than in the measured structure from which it began. The calculation leaves out thermal and zero-point expansion.", "In our tests on crystals of molecules, so narrow a gap in r²SCAN+rVV10 was typically 25 to 40% narrower than HSE06's, which may itself be too narrow."]}, "run_times": {"this_property": ["r²SCAN single point, 2 runs (78 atoms): 5 s (12 k-points) and 14 s (60 k-points) on 16 vCPUs (AMD EPYC).", "r²SCAN single point with band energies, 3 runs (78 atoms, 12 k-points): from 14 s (bands at 30 k-points) to 23 s (bands at 66 k-points) on 16 vCPUs (AMD EPYC), summing to 52 s.", "r²SCAN+SOC single point with band energies (78 atoms, 12 k-points, with a search for the band edges over many further k-points): 27 s on 16 vCPUs (AMD EPYC).", "Together these used 26 vCPU-minutes."]}}